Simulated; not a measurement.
{"formula": "InP", "space_group": "F-43m", "property": "Seebeck coefficient against doping and temperature", "of": {"carriers": "holes"}, "method": {"name": "Boltzmann equation at a constant relaxation time, on HSE06's bands with spin–orbit coupling, as our own script fitted them to its levels and r²SCAN's", "program": "The DFT code and BoltzTraP2 26.3.1", "known_error": "In our only tests with gaps over 1 eV in r²SCAN, on three oxides and TiCoSb, whose gaps reach 2.2 eV, it fell short of all 14 measured coefficients, typically by a third."}, "notes": ["BoltzTraP2 interpolated the bands from 112 k-points that symmetry leaves distinct, and misses further points near the edges by about 1 meV.", "Each mass is that of one parabolic band with as many holes and the same conductivity or Seebeck coefficient.", "While one sign of carrier conducts, the coefficient depends on how the relaxation time changes with energy, and not on its length. The second set of values has scattering in proportion to the density of states, which in doped crystals missed measurements by more, nearly always falling short, and sometimes had the wrong sign.", "Doping only moves the Fermi level in the static crystal's bands, which is crude at 10²¹ per cm³. Phonon drag and polarons are left out, and whether the crystal can be so doped or so heated isn't calculated."], "caution": "Some of these results are doubtful; see the notes after them.", "values": {"net_doping_per_cm3": [1e+18, 1e+19, 1e+20, 1e+21], "seebeck_coefficient_microvolt_per_K": {"300 K": [498, 304, 142, 44], "600 K": [614, 417, 230, 84], "900 K": [676, 478, 285, 118]}, "seebeck_coefficient_with_scattering_by_density_of_states_microvolt_per_K": {"300 K": [420, 229, 83, 27], "600 K": [534, 339, 163, 53], "900 K": [600, 406, 219, 77]}, "conductivity_over_relaxation_time_1e18_per_ohm_m_s": {"300 K": [0.055, 0.55, 5.3, 53], "600 K": [0.053, 0.53, 5.3, 53], "900 K": [0.053, 0.53, 5.3, 52]}, "undoped_seebeck_coefficient_microvolt_per_K": {"900 K": -478}, "undoped_seebeck_coefficient_with_scattering_by_density_of_states_microvolt_per_K": {"900 K": -759}, "undoped_conductivity_over_relaxation_time_1e18_per_ohm_m_s": {"900 K": 0.00091}, "undoped_carriers_of_each_sign_per_cm3": {"900 K": 3100000000000000.0}, "fermi_level_below_the_valence_band_top_eV": {"300 K": [-0.08, -0.02, 0.07, 0.28], "600 K": [-0.22, -0.1, 0.03, 0.27], "900 K": [-0.39, -0.21, -0.02, 0.26]}, "conductivity_mass_in_electron_masses": {"300 K": [0.51, 0.51, 0.53, 0.53], "600 K": [0.53, 0.53, 0.53, 0.53], "900 K": [0.53, 0.53, 0.53, 0.54]}, "seebeck_mass_in_electron_masses": {"300 K": [1.0, 1.1, 1.2, 1.5], "600 K": [1.3, 1.3, 1.3, 1.5], "900 K": [1.4, 1.4, 1.4, 1.5]}, "highest_power_factor_over_relaxation_time_1e10_W_per_m_K2_s": {"300 K": 13, "600 K": 40, "900 K": 73}, "doping_at_that_power_factor_per_cm3": {"300 K": 4e+20, "600 K": 5e+20, "900 K": 9e+20}, "seebeck_coefficient_at_that_power_factor_microvolt_per_K": {"300 K": 82, "600 K": 118, "900 K": 128}, "with_a_coefficient_of_at_least_100_microvolt_per_K": {"highest_power_factor_over_relaxation_time_1e10_W_per_m_K2_s": {"300 K": 12}, "doping_at_that_power_factor_per_cm3": {"300 K": 2e+20}, "seebeck_coefficient_at_that_power_factor_microvolt_per_K": {"300 K": 102}}, "gap_of_these_bands_eV": 1.4}, "structure": {"cell": {"a": 5.886}, "sites": [["In", "4a", 0, 0, 0], ["P", "4c", 0.25, 0.25, 0.25]], "relaxed_in": "r²SCAN+rVV10", "starting_structure": "a measured one from the Crystallography Open Database"}, "ground_state": {"method": "r²SCAN+rVV10", "program": "dft", "energy_above_hull_meV_per_atom": 0, "magnetic_order": "none"}, "notes_on_the_results": {"notes": ["The bands are r²SCAN's, corrected by a fit to HSE06's own levels at 58 k-points. Near the edges the fit misses a point that is left out of it by about 3 meV, on average.", "The bands have a gap of 1.40 eV, against a gap of 1.06 eV in r²SCAN with spin–orbit coupling.", "Within 0.3 eV of their top, the valence bands have maxima at Γ (one valley, shared by 2 bands) and at Γ (one valley, 0.11 eV lower).", "The undoped values hang on the gap, and the coefficient above all on the assumption that electrons and holes have the same relaxation time. At 900 K they hold only for a perfect crystal, since a real one's defects can outnumber so few carriers. At 900 K the coefficient can be tens of μV/K off, since the sums count no state over 18 kT from the Fermi level. At 300 and 600 K the gap is too wide for the sums to give them.", "The highest power factor is sought among the dopings of 10¹⁷ to 10²¹ per cm³ that give the coefficient the carriers' own sign, and leave the Fermi level within 0.5 eV of the gap. At 300 K its coefficient is under 100 μV/K in size, so the carriers' own conduction of heat would leave a poor thermoelectric.", "The remaining notes are on the crystal's structure and ground state.", "At its size, the gap in r²SCAN+rVV10 is typically 20 to 40% too narrow, by our tests, and can be under half the real one."]}, "run_times": {"this_property": ["r²SCAN single point, 2 runs (2 atoms): 1 s (6×6×6 k-mesh) and 2 s (9×9×9 k-mesh) on 4 vCPUs (Intel Xeon).", "r²SCAN single point with band energies, 2 runs (2 atoms, 6×6×6 k-mesh): 2 s (bands at 45 k-points) and 3 s (bands at 8 k-points) on 4 vCPUs (Intel Xeon).", "r²SCAN+SOC single point with band energies, 5 runs (2 atoms, 6×6×6 k-mesh): from 4 s (bands at 10 k-points) to 12 s (bands at 64 k-points) on 4 vCPUs, summing to 35 s.", "Gaussian-process model of a hybrid's correction to the bands, 3 runs: 1 to 2 s each on 4 vCPUs (AMD EPYC), summing to 4 s.", "HSE06+SOC single point with band energies, 2 runs (2 atoms, 5×5×5 k-mesh, light settings): 73 s (bands at 20 k-points) and 3.9 min (bands at 28 k-points) on 16 vCPUs.", "BoltzTraP2, band interpolation and Boltzmann transport (2 atoms, 8 bands, 112 irreducible k-points): 18 s on 4 vCPUs (AMD EPYC).", "BoltzTraP2, band interpolation and search for valleys (2 atoms, 8 bands, 112 irreducible k-points): 26 s on 4 vCPUs (AMD EPYC).", "Together these used 87 vCPU-minutes."]}}